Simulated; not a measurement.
{"formula": "Zr2Mn2Ge2C", "space_group": "I4/mmm", "property": "relaxed structure and formation energy", "method": {"name": "r²SCAN", "program": "dft", "known_error": "On magnetic metals in our tests, it missed measured formation enthalpies by 0.08 eV per atom and volumes by 2% on average. Its competing phases and elements may have used any of our builds. Put on one zero, their energies agreed within 0.13 meV per atom in nine of ten, but about one magnetic run in fifty ended in another state."}, "notes": ["A learned potential took the relaxation's first steps, and DFT finished it. No distortion of lower symmetry was looked for, except any that an order of spins or orbitals brings, so the crystal may be unstable against one.", "The hull is built from a list of measured and predicted phases of these elements, in the same method. Most of those were relaxed by a learned potential and then loosely by DFT, which in a few left the potential's cell as it was.", "In our tests the cohesive energies of 22 transition metals missed by 0.4 eV per atom on average, and a compound carries its elements' errors in proportion.", "The states at the Fermi level are averaged over about 0.1 eV.", "Our list of phases has no other structure of this formula, so none was compared.", "r²SCAN can give a metal moments that are too large, or that the real one lacks, and can choose the wrong order."], "structure": {"cell": {"a": 3.934, "c": 13.997}, "sites": [["Zr", "4e", 0, 0, 0.1658], ["Mn", "4c", 0, 0.5, 0], ["Ge", "4e", 0, 0, 0.3668], ["C", "2a", 0, 0, 0]], "relaxed_in": "r²SCAN", "before_relaxation": {"source": "a calculated one from the Alexandria database", "space_group": "I4/mmm", "cell": {"a": 3.852, "c": 13.902}, "sites": [["Zr", "4e", 0, 0, 0.1694], ["Mn", "4c", 0, 0.5, 0], ["Ge", "4e", 0, 0, 0.3727], ["C", "2a", 0, 0, 0]]}}, "values": {"formation_energy_eV_per_atom": -0.62, "energy_above_hull_meV_per_atom": 17, "cohesive_energy_eV_per_atom": 5.36, "band_gap_eV": 0.0, "states_at_fermi_level_per_eV_per_atom": 0.45, "unenhanced_sommerfeld_coefficient_mJ_per_K2_per_mol_of_atoms": 1.06, "density_g_per_cm3": 6.89, "volume_Å3_per_atom": 15.48, "magnetic_order": "antiferromagnetic", "kind_of_order_is_decided_in_this_method": true, "net_moment_μB_per_formula_unit": 0.0, "dimensions_of_bonding": 3, "is_polar": false, "nearest_neighbours_Å": {"Mn–C": 1.97, "Zr–C": 2.32, "Mn–Ge": 2.71}, "neighbours": {"Zr": "1 C at 2.32 Å, 5 Ge (1 at 2.81 and 4 at 2.82 Å), 4 Mn at 3.04 Å and 4 Zr at 3.65 Å", "Mn": "2 C at 1.97 Å (180° apart), 4 Ge at 2.71 Å, 4 Mn at 2.78 Å and 4 Zr at 3.04 Å", "Ge": "4 Mn at 2.71 Å and 5 Zr (1 at 2.81 and 4 at 2.82 Å)", "C": "4 Mn at 1.97 Å and 2 Zr at 2.32 Å [CMn₄Zr₂ octahedron]"}, "shortest_distances_of_other_pairs_Å": {"Ge–Ge": 3.73}, "lowest_mixture_of_other_formulas": [{"formula": "ZrMnGe", "space_group": "P-62m", "share_of_atoms": 0.321, "formation_energy_eV_per_atom": -0.711, "structure_is_by_analogy": true}, {"formula": "ZrC", "space_group": "Fm-3m", "share_of_atoms": 0.286, "formation_energy_eV_per_atom": -1.003, "structure_is_from": "the Materials Project"}, {"formula": "Mn5Ge3", "space_group": "P6_3/mcm", "share_of_atoms": 0.286, "formation_energy_eV_per_atom": -0.193, "structure_is_from": "the Materials Project"}, {"formula": "ZrGe2", "space_group": "Cmcm", "share_of_atoms": 0.107, "formation_energy_eV_per_atom": -0.625, "structure_is_from": "the Materials Project"}], "energy_above_that_mixture_meV_per_atom": 17}, "notes_on_the_results": {"notes": ["The formation energy is relative to ω-Zr (lower in r²SCAN than its usual form), antiferromagnetic δ-Mn (lower in r²SCAN than its usual form), diamond Ge and graphite."]}, "run_times": {"relaxation_and_ground_state": ["The learned potential PET-OMat, first guess at the structure, which DFT may not use (7 atoms): 10 s on 4 vCPUs (AMD EPYC).", "r²SCAN single point, 9 runs: from 9 s (7 atoms, 100 k-points, spin-polarised) to 40 s (7 atoms, 800 k-points, spin-polarised) on 4 vCPUs (Intel Xeon), summing to 3.1 min.", "r²SCAN single point, 7 runs (spin-polarised): from 5 s (14 atoms, 200 k-points, light settings) to 65 s (28 atoms, 128 k-points, light settings) on 16 vCPUs, summing to 2.9 min.", "r²SCAN relaxation, 4 runs (spin-polarised): from 11 s (7 atoms, 400 k-points, 7 steps) to 1.7 min (28 atoms, 96 k-points, 6 steps) on 16 vCPUs (Intel Xeon), summing to 3.0 min.", "r²SCAN single point with band energies (14 atoms, 400 k-points, bands at 168 k-points, spin-polarised): 70 s on 16 vCPUs (Intel Xeon).", "Together these used 2.1 vCPU-hours."]}}